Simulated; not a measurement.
{"formula": "CrP4", "space_group": "C2/c", "property": "sound speeds, the Debye temperature, and rough estimates of the thermal conductivity", "method": {"name": "Christoffel's equation for sound, starting from the crystal as relaxed in SCAN", "program": "VASP 6.6.1", "run_in": "SCAN", "by_quantity": ["Debye temperature, longitudinal speed of sound, transverse speed of sound: SCAN, from the elastic constants"], "in_general": "The elastic constants, from strained cells in the ground state's own method, give the speeds and the Debye temperature. Cahill's model gives the conductivity of a glass, and Slack's formula a rough one for the crystal, with no scattering calculated and the anharmonicity guessed from Poisson's ratio. In our test on 51 measured crystals, with r²SCAN's elastic constants, Slack's was typically off by a factor of 2.6, either way. The ground state's own program gives the stresses. Our own scripts fit the elastic constants to them, and apply the published formulas."}, "values": {"longitudinal_sound_speed_of_a_polycrystal_in_km/s": 7.92, "shear_sound_speed_of_a_polycrystal_in_km/s": 4.84, "Debye_mean_of_the_sound_speeds_in_km/s": 5.26, "highest_sound_speed_in_any_direction_in_km/s": 9.14, "lowest_sound_speed_in_any_direction_in_km/s": 3.61, "acoustic_impedance_of_a_polycrystal_in_MRayl": 29.1, "Debye_temperature_from_the_elastic_constants_in_K": 622, "least_lattice_thermal_conductivity_at_300_K_by_Cahill's_model_in_W/(m_K)": 1.22, "lattice_thermal_conductivity_at_300_K_by_Slack's_formula_in_W/(m_K)": null}, "structure": {"cell": {"a": 5.195, "b": 10.837, "c": 6.138, "beta": 112.93}, "sites": [["Cr", "4e", 0, 0.0801, 0.25], ["P", "8f", 0.227, 0.2644, 0.8145], ["P", "8f", 0.231, 0.4233, 0.324]], "relaxed_in": "SCAN", "starting_structure": "a calculated one from the Materials Project"}, "notes_on_the_results": {"notes": ["Sound, from the elastic constants by VASP's SCAN: in a polycrystal 7.92 km/s lengthwise and 4.84 in shear, from a bulk modulus of 116 GPa, a shear modulus of 85.9 GPa and a density of 3.67 g/cm³. Its acoustic impedance is 29.1 MRayl.", "The three waves' speeds in km/s are 8.52, 6.16 and 4.42 along a; 8.06, 6.16 and 3.61 along b; 7.58, 5.00 and 4.22 along c. Over all directions they range from 3.61 to 9.14.", "Debye temperature: 622 K, from a mean speed of 5.26 km/s, which is over the single crystal's directions and weights the slowest waves most.", "Cahill's model gives 1.22 W/(m K) at 300 K for the conductivity that its lattice would have as a glass, which is roughly the least that it could have.", "In SCAN it is a metal, whose electrons carry and scatter heat, so Slack's estimate is left out."]}, "run_times": {"this_calculation": ["The learned potential PET-OMat, finite-difference Hessian to precondition DFT's relaxation, 9 runs (10 atoms): 8 to 11 s each on 4 vCPUs (AMD EPYC), summing to 93 s.", "VASP, SCAN relaxation in a fixed cell for the elastic constants, 9 runs (10 atoms, 1,210 k-points, spin-polarised): from 29 min (4 steps) to 3.4 h (9 steps) on 32 vCPUs, summing to 11 h.", "Together these used 366 vCPU-hours."]}}